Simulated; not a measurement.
{"reaction": "WF5(NEtMe) → WF5 + NEtMe", "what": "Loss of NEtMe from (ethylmethylamido)pentafluorotungsten as a radical, in the gas", "ligands": {"NEtMe": "ethylmethylamido"}, "about": "Each species is calculated as one uncharged molecule in vacuum, in its lowest form found, whatever its form in a real solid, liquid or vapour. Molecules are chosen to fill series, and some have never been made.", "series": ["Loss of X from WF5X as a radical, in the gas", "Loss of NEtMe from W(NEtMe)Z5 as a radical, in the gas"], "method": {"program": "The DFT code, in Gaussian basis sets, with all electrons and scalar relativity (X2C).", "structures": "Shapes, conformers and spins were searched with the learned potential OrbMol-v2. The lowest few of each spin were then relaxed in PBE0-D3(BJ), which also gave the harmonic vibrations. That used x2c-TZVPPall on C and H, and the energies' basis on other atoms.", "energies": "Single points on those structures, each with a search for lower electronic states, in x2c-TZVPPall (quadruple zeta from K on) with added diffuse functions, and with no counterpoise correction. Open shells are unrestricted, and so is a singlet where that lowers it. Each species has the spin that is lowest in ωB97M-V, which is the main method. ωB97M(2) is a double hybrid. Its second-order term can fail badly for a partly filled d shell, above all in the first row.", "CCSD(T)": "On restricted Hartree–Fock orbitals, in x2c-TZVPPall, plus MP2's change on going to x2c-QZVPPall with added diffuse functions. Hf to Hg instead have cc-pwCVTZ-PP and cc-pwCVQZ-PP, with core potentials. The valence is correlated, with any shells just under it, and the rest is frozen. It isn't extrapolated to a complete basis.", "thermal_terms": "An ideal gas at 1 bar, of rigid rotors with PBE0-D3(BJ)'s unscaled harmonic vibrations. The entropy of modes under about 100 cm⁻¹ is damped by Grimme's formula. Only one conformer counts, so entropies and free energies of floppy molecules are rough. All the methods share these terms, and the spin–orbit shift.", "charges_and_bond_orders": "Intrinsic charges and spin populations come from the DFT code's own form of intrinsic atomic orbitals, and bond orders are Wiberg–Mayer indices in similar orbitals.", "spin_orbit_coupling": "Its shift is that of self-consistent two-component PBE0, in a triple-zeta basis with spin–orbit core potentials on heavy atoms. A light degenerate radical has its first-order lowering instead, and a free F, Cl or Br atom has its hydride's shift plus that lowering (an atom's from the DFT code's built-in PBE atom)."}, "check_against_measurements": "This reaction counts as unchecked, as the check had too few cases like it. On 30 measured transition metals' bond enthalpies (nearly all to F, Cl or methyl, and none of them to Zr or Hf), ωB97M-V is off by a mean of 18 kJ/mol (4.8%), and passes the marks that were set beforehand.", "check_of_the_search": "Of 139 random reactions that were searched again, with 2.5 times the effort and other random starts, 0 of 263 species and 2 of 32 saddles came out over 4 kJ/mol lower. The largest fall in a barrier was 41 kJ/mol (13%). The reaction enthalpies moved by a mean of 0.1 kJ/mol (0.04%). That leaves out 1 whose repeat hadn't ended.", "doubts": ["Some of these results are doubtful; see the notes after them."], "products_less_reactants": {"enthalpy_at_298_K_kJ_per_mol": {"ωB97M-V": 285.3, "PBE0-D3(BJ)": 293.3, "r²SCAN-D4": 314.4, "ωB97M(2)": 314.6, "CCSD(T)": 317.7}, "agreement": "The 5 values agree on its sign. They span 32 kJ/mol, or 11% of ωB97M-V's.", "its_parts_kJ_per_mol": {"ωB97M-V electronic energy": 306.6, "spin–orbit shift": -7.5, "PBE0-D3(BJ) zero-point energy": -16.6, "heating to 298 K": 2.8}, "PBE0-D3(BJ)_entropy_at_298_K_J_per_mol_K": 204, "ωB97M-V_Gibbs_energy_at_1_bar_kJ_per_mol": {"298 K": 224, "500 K": 183, "700 K": 142}, "D3(BJ)_dispersion's_part_of_PBE0's_value_kJ_per_mol": 18.3}, "the_broken_bond_in_PBE0-D3(BJ)": {"ligand": "NEtMe", "distances_Å": {"W–N": 1.917}, "bond_order": 1.11, "relaxed_force_constant_N_per_m": 440, "ligand's_intrinsic_charge_e": -0.03, "ligand's_Bader_charge_e": -0.22, "electronic_energy_to_part_the_unrelaxed_fragments_kJ_per_mol": 420, "their_relaxation_afterwards_kJ_per_mol": {"the rest": -95, "the ligand": -10}}, "ceilings_on_the_rate": {"method": "A rough ceiling, as no path was searched: the equilibrium constant, times the rate at which the two products would rejoin if every collision of hard spheres 5 Å across did so, and at most kT/h. A barrier to rejoining, a change of spin or the need to line up makes the real rate lower, perhaps by powers of ten. It's the forward rate alone, in the high-pressure limit, so a small molecule at a reactor's pressure can be far slower, and a surface far faster. The rates aren't checked against measurements, and an error of 10 kJ/mol changes one 8-fold at 300 °C. The methods share their entropies, whose error can be tenfold too, and isn't in the spread.", "200 °C": {"log10_of_the_rate_per_s": {"ωB97M-V": -11.0, "PBE0-D3(BJ)": -11.9, "r²SCAN-D4": -14.2, "ωB97M(2)": -14.3, "CCSD(T)": -14.6}, "spread_across_methods_in_powers_of_ten": 3.6, "in_ωB97M-V": {"set_by": "the products' parting", "ΔH_kJ_per_mol": 284, "log10_of_the_prefactor_of_exp(−ΔH/RT)_per_s": 20.3}}, "300 °C": {"log10_of_the_rate_per_s": {"ωB97M-V": -5.6, "PBE0-D3(BJ)": -6.3, "r²SCAN-D4": -8.2, "ωB97M(2)": -8.2, "CCSD(T)": -8.5}, "spread_across_methods_in_powers_of_ten": 3.0, "in_ωB97M-V": {"set_by": "the products' parting", "ΔH_kJ_per_mol": 283, "log10_of_the_prefactor_of_exp(−ΔH/RT)_per_s": 20.2}}, "400 °C": {"log10_of_the_rate_per_s": {"ωB97M-V": -1.7, "PBE0-D3(BJ)": -2.4, "r²SCAN-D4": -4.0, "ωB97M(2)": -4.0, "CCSD(T)": -4.3}, "spread_across_methods_in_powers_of_ten": 2.5, "in_ωB97M-V": {"set_by": "the products' parting", "ΔH_kJ_per_mol": 282, "log10_of_the_prefactor_of_exp(−ΔH/RT)_per_s": 20.1}}}, "species": [{"species": "WF5(NEtMe)", "name": "(ethylmethylamido)pentafluorotungsten", "formula": "C3H8F5NW", "spin": "singlet", "starts_relaxed": {"by the learned potential": 32, "by DFT, until clearly higher": 1}, "in_PBE0-D3(BJ)": {"bonds_to_the_centre": [{"ligand": "F", "count": 4, "distances_Å": {"W–F": 1.854}, "bond_order": 0.77, "relaxed_force_constant_N_per_m": 438, "ligand's_intrinsic_charge_e": -0.45}, {"ligand": "F", "count": 1, "distances_Å": {"W–F": 1.874}, "bond_order": 0.7, "relaxed_force_constant_N_per_m": 430, "ligand's_intrinsic_charge_e": -0.47}, {"ligand": "NEtMe", "count": 1, "distances_Å": {"W–N": 1.917}, "bond_order": 1.11, "relaxed_force_constant_N_per_m": 440, "ligand's_intrinsic_charge_e": -0.03}], "angles_degrees": {"F–W–F": [88, 89, 92, 177, 178], "F–W–N": [91, 92, 179]}, "centre's_charge_e": {"intrinsic": 2.31, "Bader": 3.38}, "dipole_moment_D": 5.64, "highest_filled_level_eV": -8.19, "orbital_gap_eV": 4.47, "zero_point_energy_kJ_per_mol": 322.2, "entropy_at_298_K_J_per_mol_K": 484, "strongest_harmonic_infrared_bands_[cm⁻¹,km/mol]": [[641, 160], [667, 241], [679, 251], [717, 114], [1030, 64]], "atoms_Å": "W 0.000 0.000 0.000; F -0.788 1.150 1.221; F 1.615 0.030 0.909; F -1.630 -0.082 -0.873; F -0.552 -1.426 1.083; F 0.765 -1.229 -1.156; C 2.749 2.596 -0.878; C 1.903 1.588 -1.636; N 0.550 1.473 -1.098; C -0.318 2.583 -1.432; H 2.834 2.313 0.171; H 3.752 2.624 -1.307; H 2.333 3.603 -0.937; H 1.817 1.869 -2.691; H 2.375 0.606 -1.602; H -1.330 2.401 -1.079; H 0.047 3.506 -0.974; H -0.341 2.718 -2.518"}}, {"species": "WF5", "name": "tungsten pentafluoride", "formula": "F5W", "spin": "doublet", "⟨S²⟩_in_ωB97M-V": 0.752, "starts_relaxed": {"by the learned potential": 16, "by DFT, until clearly higher": 5}, "in_PBE0-D3(BJ)": {"bonds_to_the_centre": [{"ligand": "F", "count": 2, "distances_Å": {"W–F": 1.826}, "bond_order": 0.88, "relaxed_force_constant_N_per_m": 272, "ligand's_intrinsic_charge_e": -0.42}, {"ligand": "F", "count": 2, "distances_Å": {"W–F": 1.882}, "bond_order": 0.73, "relaxed_force_constant_N_per_m": 450, "ligand's_intrinsic_charge_e": -0.5}, {"ligand": "F", "count": 1, "distances_Å": {"W–F": 1.805}, "bond_order": 0.89, "relaxed_force_constant_N_per_m": 545, "ligand's_intrinsic_charge_e": -0.4}], "angles_degrees": {"F–W–F": [90, 109, 125, 126, 179]}, "centre's_charge_e": {"intrinsic": 2.25, "Bader": 3.08}, "centre's_intrinsic_spin_population": 0.84, "dipole_moment_D": 0.73, "highest_filled_level_eV": -6.92, "orbital_gap_eV": 3.11, "zero_point_energy_kJ_per_mol": 27.9, "entropy_at_298_K_J_per_mol_K": 373, "strongest_harmonic_infrared_bands_[cm⁻¹,km/mol]": [[194, 22], [647, 177], [663, 285], [748, 157], [760, 21]], "atoms_Å": "W 0.000 0.000 0.000; F -0.777 -0.632 -1.526; F -0.736 -1.440 0.963; F 1.660 -0.736 0.181; F 0.746 1.425 -0.978; F -0.762 1.170 1.144"}}, {"species": "NEtMe", "name": "ethylmethylaminyl radical", "formula": "C3H8N", "smiles": "CC[N]C", "spin": "doublet", "⟨S²⟩_in_ωB97M-V": 0.754}], "notes_on_the_results": {"doubts": ["ωB97M-V's reaction energy is 32 kJ/mol below CCSD(T)'s 339 (both electronic), so the main value is unsure."]}, "run_times": ["search over shapes, conformers and spins, with the learned potential OrbMol-v2, 3 runs (6 to 18 atoms): 22 to 110 s each on 4 vCPUs (AMD EPYC, Intel Xeon).", "PBE0-D3(BJ) relaxations and vibrations, in the DFT code (18 atoms): 568 s on 8 vCPUs (AMD EPYC).", "single points in four functionals, with PBE0's charges and bond orders, in the DFT code (18 atoms): 185 s on 8 vCPUs (AMD EPYC).", "PBE0-D3(BJ) relaxations and vibrations, in the DFT code, 2 runs (6 to 12 atoms): 32 to 1,628 s each on 4 vCPUs (AMD EPYC).", "single points in four functionals, with PBE0's charges and bond orders, in the DFT code, 2 runs (6 to 12 atoms): 47 to 118 s each on 4 vCPUs (AMD EPYC).", "PBE0 single points without and with spin–orbit coupling, in the DFT code (18 atoms): 16 s on 8 vCPUs (AMD EPYC).", "CCSD(T) in a triple-zeta basis, and MP2 in a quadruple-zeta one, in the DFT code (18 atoms): 26 s on one H200.", "PBE0 single points without and with spin–orbit coupling, in the DFT code, 2 runs (6 to 12 atoms): 33 to 35 s each on 4 vCPUs (AMD EPYC).", "CCSD(T) in a triple-zeta basis, and MP2 in a quadruple-zeta one, in the DFT code (6 atoms): 285 s on 16 vCPUs (AMD EPYC).", "CCSD(T) in a triple-zeta basis, and MP2 in a quadruple-zeta one, in the DFT code (12 atoms): 94 s on 8 vCPUs (AMD EPYC).", "PBE0-D3(BJ) single points of the two unrelaxed fragments, in the DFT code (6 atoms): 15 s on 8 vCPUs (AMD EPYC)."]}